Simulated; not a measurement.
{"formula": "Ir2MnAl", "space_group": "P4/mmm", "property": "plasma frequency and Fermi velocity", "method": {"name": "r²SCAN", "program": "The DFT code and BoltzTraP2 26.3.1", "known_error": "In our tests on 28 metals, its plasma frequencies missed the measured ones by 13% in the median and were mostly too high, most of all in the magnets Fe and FeSn, at 1.7 and 2.6 times the measured."}, "notes": ["BoltzTraP2 interpolated the bands from 105 irreducible k-points. The sums over the Fermi surface are at 300 K, without spin–orbit coupling. The plasma frequency is Drude's, unscreened. All electrons are taken to have one mean free path λ, which isn't calculated. Correlations that make electrons heavier are left out.", "These are the figures of the magnetic order that is given, and can change much with that order.", "The remaining notes are on the crystal's structure and ground state.", "r²SCAN can give a metal moments that are too large, or that the real one lacks, and can choose the wrong order."], "caution": "The crystal's structure or ground state is in some doubt; see the notes after the results.", "values": {"plasma_frequency_eV": 2.69, "rms_fermi_velocity_1e5_m_per_s": 3.32, "resistivity_times_mean_free_path_1e-16_ohm_m2": 26.1, "lowest_plasma_frequency_eV": 1.3, "highest_plasma_frequency_eV": 3.17, "resistivity_times_mean_free_path_along_best_axis_1e-16_ohm_m2": 19.8, "resistivity_times_mean_free_path_along_worst_axis_1e-16_ohm_m2": 72.0}, "structure": {"cell": {"a": 4.274, "c": 2.987}, "sites": [["Ir", "2e", 0, 0.5, 0.5], ["Mn", "1a", 0, 0, 0], ["Al", "1c", 0.5, 0.5, 0]], "relaxed_in": "r²SCAN", "starting_structure": "a calculated one from the Open Quantum Materials Database"}, "ground_state": {"method": "r²SCAN", "program": "dft", "energy_above_hull_meV_per_atom": 21, "magnetic_order": "antiferromagnetic", "kind_of_order_is_decided_in_this_method": false}, "notes_on_the_results": {"notes": ["The plasma frequency is 3.17 eV in the ab plane and 1.30 along c, with a root mean square of 2.69. On their own k-mesh, these sums have 0.34 states per eV and atom at the Fermi level.", "The resistivity times λ is 19.8 × 10⁻¹⁶ Ω m² in the ab plane and 72.0 along c, with a harmonic mean of 26.1.", "The remaining notes are on the crystal's structure and ground state.", "The magnetic order is undecided, since the lowest states are too close to rank with confidence."]}, "run_times": {"this_property": ["r²SCAN single point with band energies, 3 runs (16 atoms, 1,024 k-points, spin-polarised): from 35 s (bands at 45 k-points) to 74 s (bands at 320 k-points) on 16 vCPUs (Intel Xeon), summing to 2.5 min.", "BoltzTraP2, band interpolation and Boltzmann transport, 2 runs (16 atoms): 3 s (18 bands, 45 irreducible k-points) and 4 s (20 bands, 105 irreducible k-points) on 4 vCPUs (Intel Xeon).", "Together these used 40 vCPU-minutes."]}}